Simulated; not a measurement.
{"formula": "MnNi4Pt5", "space_group": "Pmmm", "property": "plasma frequency and Fermi velocity", "method": {"name": "r²SCAN", "program": "The DFT code and BoltzTraP2 26.3.1", "known_error": "In our tests on 28 metals, its plasma frequencies missed the measured ones by 13% in the median and were mostly too high, most of all in the magnets Fe and FeSn, at 1.7 and 2.6 times the measured."}, "notes": ["BoltzTraP2 interpolated the bands from 4807 irreducible k-points. The sums over the Fermi surface are at 300 K, without spin–orbit coupling. The plasma frequency is Drude's, unscreened. All electrons are taken to have one mean free path λ, which isn't calculated. Correlations that make electrons heavier are left out.", "These are the figures of the magnetic order that is given, and can change much with that order.", "The remaining notes are on the crystal's structure and ground state.", "r²SCAN can give a metal moments that are too large, or that the real one lacks, and can choose the wrong order."], "caution": "The crystal's structure or ground state is in some doubt; see the notes after the results.", "values": {"plasma_frequency_eV": 5.12, "rms_fermi_velocity_1e5_m_per_s": 3.87, "resistivity_times_mean_free_path_1e-16_ohm_m2": 9.05, "lowest_plasma_frequency_eV": 4.29, "highest_plasma_frequency_eV": 6.16, "resistivity_times_mean_free_path_along_best_axis_1e-16_ohm_m2": 6.53, "resistivity_times_mean_free_path_along_worst_axis_1e-16_ohm_m2": 13.0, "spin_polarisation_of_current_percent": 32}, "structure": {"cell": {"a": 2.75, "b": 3.571, "c": 13.681}, "sites": [["Mn", "1a", 0, 0, 0], ["Ni", "2q", 0, 0, 0.2072], ["Ni", "2q", 0, 0, 0.4023], ["Pt", "1h", 0.5, 0.5, 0.5], ["Pt", "2t", 0.5, 0.5, 0.1051], ["Pt", "2t", 0.5, 0.5, 0.303]], "relaxed_in": "r²SCAN", "starting_structure": "a calculated one from the Alexandria database"}, "ground_state": {"method": "r²SCAN", "program": "dft", "energy_above_hull_meV_per_atom": 32, "magnetic_order": "ferrimagnetic", "kind_of_order_is_decided_in_this_method": false}, "notes_on_the_results": {"notes": ["The plasma frequency is 6.16 eV along a, 4.72 along b and 4.29 along c, with a root mean square of 5.12.", "The resistivity times λ is 6.53 × 10⁻¹⁶ Ω m² along a, 9.87 along b and 13.0 along c, with a harmonic mean of 9.05.", "The mean plasma frequency is 4.15 eV for the majority spin and 2.99 eV for the minority spin, which add in squares. In these sums the two spins have 0.17 and 0.73 states per eV and atom, with root-mean-square velocities of 7.15 and 2.52 × 10⁵ m/s. With one relaxation time, the current's spin polarisation is 32%, in favour of the majority spin.", "The remaining notes are on the crystal's structure and ground state.", "The magnetic order is undecided, since the lowest states are too close to rank with confidence."]}, "run_times": {"this_property": ["r²SCAN single point with band energies, 26 runs (10 atoms, 660 k-points, spin-polarised): from 26 s (bands at 120 k-points) to 62 s (bands at 320 k-points) on 16 vCPUs, summing to 17 min.", "BoltzTraP2, band interpolation and Boltzmann transport, 4 runs (10 atoms): from 21 s (31 bands, 280 irreducible k-points) to 46 s (32 bands, 1,792 irreducible k-points) on 4 vCPUs (AMD EPYC), summing to 2.0 min.", "BoltzTraP2, band interpolation and Boltzmann transport (10 atoms, 33 bands, 4,807 irreducible k-points): 2.4 min on 32 vCPUs (AMD EPYC).", "Together these used 5.8 vCPU-hours."]}}